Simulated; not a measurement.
{"formula": "Ti2RhIr5", "space_group": "Amm2", "property": "Mössbauer parameters", "of": {"nucleus": "193Ir"}, "method": {"name": "r²SCAN", "program": "dft", "known_error": "These runs use's own PAW data, which differ from the ground state's."}, "notes": ["Spin–orbit coupling is left out, which can move the gradients at and beside Ir. In our tests it moved some heavy elements' by next to nothing, and Bi's in Bi₂Se₃ by over half."], "caution": "The crystal's structure or ground state is in some doubt; see the notes after the results.", "structure": {"cell": {"a": 4.387, "b": 5.49, "c": 9.481}, "sites": [["Ti", "2a", 0, 0, 0], ["Ti", "2b", 0.5, 0, 0.3314], ["Rh", "2a", 0, 0, 0.4991], ["Ir", "2b", 0.5, 0, 0.8321], ["Ir", "4d", 0, 0.249, 0.7476], ["Ir", "4e", 0.5, 0.2479, 0.5825]], "relaxed_in": "r²SCAN", "starting_structure": "a calculated one from the Open Quantum Materials Database"}, "values": {"sites": {"Ir1": {"isomer_shift_mm_per_s": 0.73, "quadrupole_splitting_mm_per_s": 0.55, "Vzz_1e21_V_per_m2": 3.25, "asymmetry": 0.77, "Vzz_axis": "along b (towards a neighbouring Ti)"}, "Ir2": {"isomer_shift_mm_per_s": 0.81, "quadrupole_splitting_mm_per_s": 0.94, "Vzz_1e21_V_per_m2": 5.97, "asymmetry": 0.33, "Vzz_axis": "at 55° to its shortest bond (to Ir)"}, "Ir3": {"isomer_shift_mm_per_s": 0.8, "quadrupole_splitting_mm_per_s": -0.9, "Vzz_1e21_V_per_m2": -5.44, "asymmetry": 0.7, "Vzz_axis": "at 71° to its shortest bond (to Ir)"}}, "mean_isomer_shift_mm_per_s": 0.79}, "ground_state": {"method": "r²SCAN", "program": "dft", "energy_above_hull_meV_per_atom": 48, "magnetic_order": "none"}, "notes_on_the_results": {"notes": ["The parameters are for atoms at rest. Velocities are for the γ ray of 73 keV. The splitting has the sign of eQVzz, for the ground level's tabulated quadrupole moment Q of +751 mb (Stone, IAEA, INDC(NDS)-0833, 2021). A site's number counts its element's sites in the structure's order.", "By Löwdin's projections in the DFT code, Ir1's d orbitals hold 7.92 electrons, and dxy + dx²−y² − (dxz + dyz)/2 − dz² is 0.00, with z along the axis of Vzz; Ir2's d orbitals hold 7.92 electrons, and dxy + dx²−y² − (dxz + dyz)/2 − dz² is 0.00, with z along the axis of Vzz; Ir3's d orbitals hold 7.93 electrons, and dxy + dx²−y² − (dxz + dyz)/2 − dz² is +0.03, with z along the axis of Vzz. These counts move charge from anions to cations, so they compare only between sites with like neighbours, and to about 0.03 electron. A positive imbalance makes Vzz more positive, but uneven p orbitals, which aren't counted, often outweigh it.", "The isomer shift is against Ir metal, from the density at the nucleus by a straight line that is fitted to the measured shifts of 7 sites. So few sites make the known error itself unsure, and five of them are complex ions, which we calculated in salts of our own choice.", "The remaining notes are on the crystal's structure and ground state.", "Another structure of this formula, one from Alexandria in space group Pbam, lies 48 meV per atom below the crystal."]}, "run_times": {"this_property": ["r²SCAN single point with electric field gradients (8 atoms, 3,744 k-points): 64 s on 4 vCPUs (AMD EPYC).", "r²SCAN single point with electric field gradients on a coarser k-mesh as a check (8 atoms, 1,728 k-points): 2.2 min on 4 vCPUs (Intel Xeon).", "r²SCAN single point (8 atoms, 768 k-points): 84 s on 4 vCPUs (Intel Xeon).", "Together these used 19 vCPU-minutes."]}}